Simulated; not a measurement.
{"formula": "CaGeO3", "space_group": "P-1", "property": "effective masses", "method": {"name": "r²SCAN without spin–orbit coupling or phonons, as the bare bands' conductivity masses, averaged over each edge's carriers at 300 K", "program": "The DFT code and BoltzTraP2 26.3.1", "known_error": "We have no test on bands as narrow as its holes', whose masses depend strongly on the functional, and whose real carriers often hop as small polarons, while in our tests the electrons' masses of 12 semiconductors were 8% off HSE06's."}, "notes": ["A carrier's mass is the harmonic mean over directions.", "The distance to the next band is the least at one k-point, among the states within 0.1 eV of the edge.", "Coordinates of k are in the reciprocal axes of the conventional cell.", "The remaining notes are on the crystal's structure and ground state.", "A crystal with this formula and space group has been made, but this one began from another, predicted structure, and needn't have the same arrangement of atoms.", "The gap in r²SCAN is typically 20 to 30% too narrow, by our tests."], "values": {"electron_mass_mₑ": 0.46, "electron_masses_by_direction_mₑ": {"at 19° from [1−10]": 0.43, "at 13° from [111]": 0.47, "at 2° from [10−1]": 0.48}, "electron_density_of_states_mass_mₑ": 0.45, "effective_density_of_conduction_states_at_300_K_per_cm3": 7.6e+18, "conduction_bottom_at": "Γ", "distance_to_the_next_conduction_band_eV": 1.46, "hole_mass_mₑ": 8.9, "hole_masses_by_direction_mₑ": {"at 7° from [110]": 5.8, "at 7° from [1−10]": 7.6, "normal to the ab plane": 30}, "hole_density_of_states_mass_mₑ": 14, "effective_density_of_valence_states_at_300_K_per_cm3": 1.3e+21, "valence_top_at": "zone-boundary point k = (0.5, 0.5, 0.5)", "distance_to_the_next_valence_band_eV": 0.0}, "structure": {"cell": {"a": 6.835, "b": 6.846, "c": 9.399, "alpha": 84.84, "beta": 70.65, "gamma": 77.32}, "sites": [["Ca", "2i", 0.0652, 0.4325, 0.1678], ["Ca", "2i", 0.2436, 0.2746, 0.4924], ["Ca", "2i", 0.2821, 0.8932, 0.8681], ["Ge", "2i", 0.1505, 0.9091, 0.2162], ["Ge", "2i", 0.2781, 0.7748, 0.4965], ["Ge", "2i", 0.4786, 0.4427, 0.8093], ["O", "2i", 0.0288, 0.2451, 0.7408], ["O", "2i", 0.0905, 0.1015, 0.0964], ["O", "2i", 0.0947, 0.6247, 0.5651], ["O", "2i", 0.1984, 0.9793, 0.3776], ["O", "2i", 0.2246, 0.5455, 0.9171], ["O", "2i", 0.3617, 0.8837, 0.6165], ["O", "2i", 0.3737, 0.3717, 0.2286], ["O", "2i", 0.4096, 0.7788, 0.104], ["O", "2i", 0.4803, 0.358, 0.634]], "relaxed_in": "r²SCAN", "starting_structure": "a calculated one from the Alexandria database"}, "ground_state": {"method": "r²SCAN", "program": "dft", "energy_above_hull_meV_per_atom": 21, "magnetic_order": "none"}, "notes_on_the_results": {"notes": ["The remaining notes are on the crystal's structure and ground state.", "The crystal lies 21 meV per atom above another structure of this formula, one from the Materials Project in space group I4_1/a."]}, "run_times": {"this_property": ["r²SCAN single point with band energies, 6 runs (30 atoms, 24 k-points): from 9 s (bands at 1 k-point) to 44 s (bands at 320 k-points) on 16 vCPUs (AMD EPYC), summing to 3.1 min.", "BoltzTraP2, band interpolation and Boltzmann transport (30 atoms, 8 bands, 600 irreducible k-points): 7 s on 4 vCPUs (AMD EPYC).", "Together these used 50 vCPU-minutes."]}}